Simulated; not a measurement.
{"formula": "Sc2Rh5SnGe2", "space_group": "P4/mbm", "property": "orbital make-up of the electronic states", "method": {"name": "r²SCAN, with Löwdin's projections of the states", "program": "our DFT code", "known_error": "In our tests on 61 crystals, our DFT code and VASP agreed within 0.05 eV on a centre and 1 point on a share nine times in ten, but another choice of orbitals often changes a share by 10 to 60% of itself, and typically moves a centre by 0.1 eV, or by 0.3 for an early metal's d and 0.7 for a metal's p."}, "notes": ["Our DFT code projects the states on free atoms' orbitals, made orthogonal by Löwdin's method, and our own script averages over energy, so counts and shares are approximate.", "A shell's centre is the mean energy of the middle 80% of its filled states, over all its element's atoms, and its marks are the means around their 10% and 90% points. Its count includes its share of the bonds, so a formally empty shell has one too.", "Energies are from the Fermi level, and states are counted down to −12 eV, or −17 for Sc 3d, Sn 5s, Sn 5p, Ge 4s and Ge 4p. A shell may have gaps between its marks, so its centre is a mean and needn't be a level. Weight in a distant band can pull a mark far out, and the centre too.", "Densities of states are of both spins, and are converged to about 5%, except beside narrow peaks and in dips. Those at the Fermi level are averaged over about 0.1 eV, so beside a steep edge they take in its tail.", "The rest of the states lies in shells that aren't named, such as most elements' outer s, or in no orbital, as between the atoms. Most metals' empty p shells aren't projected on, so their neighbours' counts and shares take in part of that weight.", "The d shell of Sc is wide enough to take in part of the neighbours' states, so its weight in the filled states and at the Fermi level can be too high.", "These states are calculated without spin–orbit coupling, which would split Sn 5p."], "values": {"filled_shells": {"Sc 3d": {"electrons_per_atom": 1.7, "centre_eV": -2.76, "lower_mark_eV": -6.3, "upper_mark_eV": -0.6}, "Rh 4d": {"electrons_per_atom": 8.4, "centre_eV": -3.02, "lower_mark_eV": -5.2, "upper_mark_eV": -1.4}, "Sn 5s": {"electrons_per_atom": 1.3, "centre_eV": -8.5, "lower_mark_eV": -9.5, "upper_mark_eV": -4.5}, "Sn 5p": {"electrons_per_atom": 2.7, "centre_eV": -3.88, "lower_mark_eV": -6.2, "upper_mark_eV": -1.2}, "Ge 4s": {"electrons_per_atom": 1.3, "centre_eV": -10.26, "lower_mark_eV": -11.4, "upper_mark_eV": -5.1}, "Ge 4p": {"electrons_per_atom": 2.8, "centre_eV": -4.69, "lower_mark_eV": -6.4, "upper_mark_eV": -1.6}}, "states_at_the_fermi_level_per_eV_per_atom": 0.43, "mean_states_per_eV_per_atom_in_ranges_from_the_fermi_level": {"−1.5 to 0 eV": 0.49, "−0.3 to 0 eV": 0.34, "0 to 0.3 eV": 0.5, "0 to 1.5 eV": 0.77}, "shares_at_the_fermi_level_percent": {"Rh 4d": 35, "Sc 3d": 26, "Ge 4p": 7, "Sn 5p": 3, "Ge 4s": 3, "Sn 5s": 1, "the rest": 25}, "states_at_the_fermi_level_per_eV_per_atom_of_its_element": {"Sc 3d": 0.57, "Rh 4d": 0.3, "Sn 5s": 0.043, "Sn 5p": 0.15, "Ge 4s": 0.055, "Ge 4p": 0.16}}, "structure": {"cell": {"a": 9.458, "c": 3.603}, "sites": [["Sc", "4g", 0.1734, 0.6734, 0], ["Rh", "2c", 0, 0.5, 0.5], ["Rh", "8j", 0.0715, 0.2089, 0.5], ["Sn", "2a", 0, 0, 0], ["Ge", "4g", 0.3755, 0.8755, 0]], "relaxed_in": "r²SCAN", "starting_structure": "a calculated one from the Alexandria database"}, "ground_state": {"method": "r²SCAN", "program": "our DFT code", "energy_above_hull_meV_per_atom": 65, "magnetic_order": "none"}, "notes_on_the_results": {"notes": ["Within 1.5 eV of the Fermi level the density of states, per eV and atom and averaged over about 0.1 eV, is highest (1.23) at +0.95 eV. Within 1.5 eV of the Fermi level it is lowest (0.19) at −0.75 eV."]}, "run_times": {"this_property": ["Our DFT code, r²SCAN single point with density of states (20 atoms, 160 k-points, 882-point k-mesh for the density of states): 1.7 min on 16 vCPUs (Intel Xeon)."]}}